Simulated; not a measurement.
{"formula": "C10H15NO", "space_group": "P2_1", "property": "effective masses", "method": {"name": "r²SCAN+rVV10 without spin–orbit coupling or phonons, as the bare bands' conductivity masses, averaged over each edge's carriers at 300 K", "program": "The DFT code and BoltzTraP2 26.3.1"}, "notes": ["A carrier's mass is the harmonic mean over directions.", "The distance to the next band is the least at one k-point, among the states within 0.1 eV of the edge.", "A density-of-states mass gives the effective density of states at 300 K, and can lie under the conductivity mass where a band isn't parabolic.", "Coordinates of k are in the reciprocal axes of the conventional cell.", "The remaining notes are on the crystal's structure and ground state.", "In a crystal of molecules, the gap in r²SCAN+rVV10 was typically 35 to 45% narrower than by G₀W₀ in our tests."], "caution": "Some of these results are doubtful; see the notes after them.", "values": {"electron_mass_mₑ": 2.0, "electron_masses_by_direction_mₑ": {"at 3° from the normal to the ab plane": 1.4, "along b": 1.4, "at 3° from a": 8.7}, "electron_density_of_states_mass_mₑ": 3.0, "effective_density_of_conduction_states_at_300_K_per_cm3": 1.3e+20, "conduction_bottom_at": "near k = (0.18, 0, −0.08)", "distance_to_the_next_conduction_band_eV": 0.15, "hole_mass_mₑ": 12, "hole_masses_by_direction_mₑ": {"along b": 8.1, "at 26° from [10−1]": 11, "at 5° from [101]": 30}, "hole_density_of_states_mass_mₑ": 8.8, "effective_density_of_valence_states_at_300_K_per_cm3": 6.5e+20, "valence_top_at": "zone-boundary point k = (0.5, 0, 0)", "distance_to_the_next_valence_band_eV": 0.0}, "structure": {"cell": {"a": 6.5, "b": 7.009, "c": 9.467, "beta": 94.16}, "sites": [["C", "2a", 0.0502, 0, 0.3054], ["C", "2a", 0.0429, 0.4179, 0.8346], ["C", "2a", 0.1249, 0.5965, 0.6189], ["C", "2a", 0.1584, 0.5808, 0.9168], ["C", "2a", 0.1974, 0.261, 0.8056], ["C", "2a", 0.2235, 0.5277, 0.0612], ["C", "2a", 0.2782, 0.4824, 0.1812], ["C", "2a", 0.3345, 0.236, 0.5669], ["C", "2a", 0.3446, 0.6389, 0.8297], ["C", "2a", 0.3567, 0.3416, 0.7067], ["H", "2a", 0.0797, 0.8631, 0.1041], ["H", "2a", 0.0517, 0.7018, 0.9193], ["H", "2a", 0.1234, 0.8857, 0.3697], ["H", "2a", 0.1113, 0.7522, 0.6211], ["H", "2a", 0.1714, 0.1027, 0.2855], ["H", "2a", 0.1241, 0.5551, 0.5076], ["H", "2a", 0.1148, 0.1397, 0.7556], ["H", "2a", 0.1739, 0.248, 0.5234], ["H", "2a", 0.274, 0.2093, 0.905], ["H", "2a", 0.3309, 0.4395, 0.2867], ["H", "2a", 0.35, 0.7938, 0.8178], ["H", "2a", 0.3632, 0.0845, 0.5886], ["H", "2a", 0.4902, 0.5936, 0.8845], ["H", "2a", 0.5141, 0.3218, 0.7534], ["H", "2a", 0.4761, 0.6941, 0.5844], ["O", "2a", 0.4701, 0.3047, 0.4684], ["N", "2a", 0.3288, 0.5506, 0.689]], "relaxed_in": "r²SCAN+rVV10", "starting_structure": "a measured one from the Crystallography Open Database"}, "ground_state": {"method": "r²SCAN+rVV10", "program": "dft", "energy_above_hull_meV_per_atom": 213, "magnetic_order": "none"}, "notes_on_the_results": {"notes": ["HSE06 puts the conduction bottom at Γ, so the electrons' masses may differ from these.", "The remaining notes are on the crystal's structure and ground state.", "Its volume ends 9% smaller and its cell's a ends 7% shorter than in the measured structure from which it began. The calculation leaves out thermal and zero-point expansion."], "on_the_method": {"known_error": "We have no test on crystals of molecules or on bands as narrow as its holes', whose masses depend strongly on the functional, and whose real carriers often hop as small polarons."}}, "run_times": {"this_property": ["r²SCAN+rVV10 single point with band energies, 6 runs (54 atoms, 24 k-points): from 9 s (bands at 1 k-point) to 53 s (bands at 320 k-points) on 16 vCPUs (AMD EPYC), summing to 3.1 min.", "BoltzTraP2, band interpolation and Boltzmann transport (54 atoms, 6 bands, 444 irreducible k-points): 3 s on 4 vCPUs (AMD EPYC).", "Together these used 50 vCPU-minutes."]}}